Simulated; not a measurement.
{"formula": "ZrCu2P2", "space_group": "P-3m1", "property": "surface energy and work function", "of": {"face": "(1 0 -1 2)", "termination": "P, with Cu at 0.26 Å beneath it as cut"}, "method": {"name": "r²SCAN on a slab", "program": "dft", "known_error": "In our r²SCAN tests, work functions were 0.2 eV too low on average and up to 0.7 (37 faces of 16 crystals), and five elements' mean surface energies within 21% of measurement; compounds' are untested."}, "notes": ["The surface stress is rough: in our test on one face of a metal, it went from 0.8 to 1.9 N/m with the mesh and the thickness.", "The slab is bare and stoichiometric. A learned potential (PET-OMat) chose its cut and starting positions, from which r²SCAN relaxed it. A reconstruction may have been missed, and no other thickness was tried."], "values": {"surface_energy_J_per_m2": 0.89, "work_function_eV": 4.39, "tensile_surface_stress_averaged_over_directions_N_per_m": -0.4, "outer_atoms_move_out_from_slab_middle_A": {"P": 0.04}}, "structure": {"cell": {"a": 3.799, "c": 6.161}, "sites": [["Zr", "1a", 0, 0, 0], ["Cu", "2d", "1/3", "2/3", 0.3614], ["P", "2d", "1/3", "2/3", 0.748]], "relaxed_in": "r²SCAN", "starting_structure": "a calculated one from the Materials Project", "slab": {"atoms": 30, "thickness_A": 13.5, "surface_cell": {"a": 3.8, "b": 9.01, "gamma": 90.0}}}, "ground_state": {"method": "r²SCAN", "program": "dft", "energy_above_hull_meV_per_atom": 0, "magnetic_order": "none"}, "notes_on_the_results": {"notes": ["The cut breaks 11.7 Cu–P (2.29 to 2.38 Å), 11.7 Zr–Cu (3.13 Å), 5.8 Cu–Cu (2.78 Å), 5.8 Zr–P (2.69 Å) and 5.8 Zr–Zr (3.80 Å) bonds per nm², for the two new faces together."]}, "run_times": {"this_property": ["The learned potential PET-OMat, first guess at the structure, which DFT may not use (5 atoms): 11 s on 4 vCPUs (AMD EPYC).", "The learned potential PET-OMat, screening and relaxations of candidate slabs, 3 runs (at most 112 atoms): from 25 s (1 face) to 75 s (12 faces) on 16 vCPUs, summing to 2.1 min.", "r²SCAN relaxation in a fixed cell, 3 runs (cell with vacuum): from 10 s (15 atoms, 100 k-points, 4 steps) to 33 s (25 atoms, 50 k-points, 5 steps) on 16 vCPUs (AMD EPYC), summing to 68 s.", "r²SCAN single point, 3 runs (cell with vacuum): from 10 s (15 atoms, 225 k-points) to 40 s (25 atoms, 120 k-points) on 16 vCPUs (AMD EPYC), summing to 83 s.", "r²SCAN single point, 3 runs (5 atoms): from 15 s (2,475 k-points) to 52 s (2,760 k-points) on 4 vCPUs (AMD EPYC), summing to 1.9 min.", "Together these used 83 vCPU-minutes.", "These runs were for 3 cuts of its faces together."]}}